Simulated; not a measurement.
{"material": "amorphous SiO₂/largely crystalline HfO₂ with an oxide layer of 75% Th and 25% B", "family": "dipole layers between amorphous silica and largely crystalline hafnia", "design": {"dopant": "B", "codopant": "Th", "share": 75}, "added_cations_1e14_per_cm2": {"B": 1.81, "Th": 5.44}, "method": "Learned potentials made this structure. NEP89 quenched the two films, and PET-MAD relaxed them, and then, with every mass set to 25 u, melted the middle of the stack at 5000 K, held it at 3200 K for 4.5 ps, cooled it to 1400 K in 9 ps and then to 100 K, and relaxed it. r²SCAN at 500 eV (PAW, Γ point, dipole correction) then relaxed it for up to 12 steps, towards 0.12 eV/Å. Atoms tagged 0 stayed where the potentials put them, and those tagged 2 moved as one body. The undoped stacks' and crystalline oxides' values were calculated beforehand in the DFT code, with the same PAW files. A threshold shift is the vacuum step of a blank, which is the same stack with a layer of HfO₂, less this stack's.", "check_against_measurements": "This method missed its check: for six elements, differences between mean shifts were 0.32 V off, where 0.25 was allowed and predicting no change gives 0.44. That supports a large change's direction, and not its size. The other quantities are unchecked. No measured shift was compared for B. No measured shift was compared for Th.", "limits": "There is no silicon channel, gate metal or fixed charge, and the layer was put at the interface by hand. The potentials have no explicit long-range electrostatics. PET-MAD's energies favour large dipoles more than r²SCAN's do, so it probably exaggerates differences between layers. The slab's free faces can set its gap. The melt's height is fixed by an assumed volume for each oxide, which the added thickness mostly repeats.", "note": "This is one small glass. Its step scatters from glass to glass by 0.6 to 1.2 V, depending on the layer, so only the mean of many is a prediction. A state's shares are as the DFT code divides it among the atoms, and another division would give other shares.", "zero_of_the_shifts": "The blank only adds HfO₂ to HfO₂, which should shift nothing, yet its vacuum step lies 0.26 ± 0.05 V from that of the stack with no layer, for an unknown cause. So the zero of these shifts is unsure by about that much, and those from the blank were mostly more negative than the measured ones.", "threshold_shift_of_all_cells_V": {"mean": -0.376, "standard_error": 0.064, "cells": 128, "mean_from_the_stack_with_no_layer": -0.111}, "r2SCAN": {"vacuum_step_hafnia_less_silica_eV": -1.673, "slab_gap_eV": 3.957, "highest_filled_state_shares": {"O": 0.91, "Si": 0.02, "Hf": 0.0, "B": 0.0, "Th": 0.07}, "lowest_empty_state_shares": {"O": 0.4, "Si": 0.0, "Hf": 0.6, "B": 0.0, "Th": 0.0}, "threshold_shift_V": 0.054, "largest_force_left_eV_per_angstrom": 0.066, "dopants": {"B": {"effective_coordination_number": 2.96, "oxygen_bond_angstrom": 1.375, "share_of_its_oxygens_on_Si": 0.17, "share_of_its_oxygens_on_Hf": 0.67}, "Th": {"effective_coordination_number": 4.94, "oxygen_bond_angstrom": 2.298, "share_of_its_oxygens_on_Si": 0.6, "share_of_its_oxygens_on_Hf": 0.28}}, "Si_O_Si_bridges": 40, "oxygens_on_one_Si": 16, "O_O_bonds": 0}, "structure_from_the_learned_potentials": {"cell_angstrom": [10.5, 10.5, 30.0], "elements": "O O O O O O Si Si O Si Si O Si Si O O O Si O O O O O Si O Si O O O O O O Si O O Si Si Si O Si O O O O Si O O O Si O O Si Si Si O Si O O O Si O Si O O O Si O O O Si O O O Hf O Hf O O Hf O O O O O Hf Hf O O O O O O Hf O Hf O O O O Hf O O O O O O Hf Hf Hf Hf O O Hf O O O Hf Hf O O O Hf O O O Hf Hf Hf O Hf O O O Hf Hf O O Hf O O O O O Hf O O O O B Th O O O Th O Th O O Th O Th B O O Th O O", "tags": "01001011010111000000111110000110010111011001010100001110001000111111111121122112221212221211211211112221111212112222212221212222212112111211211111111111111111111111111", "positions_angstrom": [[6.141, 8.973, 7.601], [0.652, 7.673, 10.137], [9.391, 1.949, 9.361], [10.166, 5.298, 6.555], [2.654, 8.53, 11.428], [6.963, 2.756, 8.713], [8.332, 3.202, 9.494], [9.804, 10.41, 12.684], [1.742, 6.793, 5.783], [4.15, 8.655, 10.794], [8.683, 5.002, 7.161], [8.789, 0.114, 11.427], [2.307, 2.068, 14.914], [4.606, 8.896, 13.673], [5.403, 3.307, 6.755], [3.148, 7.397, 7.959], [1.824, 9.548, 8.284], [3.17, 6.574, 6.555], [3.683, 3.306, 8.733], [4.172, 9.455, 9.35], [7.278, 6.556, 10.116], [0.784, 3.907, 12.31], [10.106, 5.411, 14.863], [3.06, 3.348, 10.212], [4.647, 7.192, 10.379], [0.199, 6.823, 6.305], [8.494, 9.266, 6.877], [4.538, 7.1, 5.826], [6.724, 8.22, 5.306], [1.966, 2.219, 10.675], [3.18, 5.175, 12.78], [7.877, 6.436, 6.939], [0.592, 8.653, 8.871], [2.306, 4.812, 10.413], [10.077, 9.801, 9.354], [9.018, 0.398, 9.843], [1.157, 8.02, 11.623], [8.552, 4.857, 15.094], [7.638, 0.006, 9.115], [0.302, 6.359, 15.977], [3.276, 9.582, 14.336], [3.407, 5.007, 6.806], [8.854, 4.558, 8.734], [1.892, 6.706, 15.654], [5.357, 8.448, 6.244], [8.121, 7.452, 13.081], [4.016, 9.436, 6.586], [4.926, 9.252, 12.084], [8.147, 7.855, 6.095], [7.968, 3.675, 6.475], [6.979, 1.038, 6.768], [7.304, 10.127, 7.588], [1.31, 2.336, 12.178], [5.764, 6.084, 10.06], [4.214, 3.224, 11.356], [4.506, 4.257, 7.722], [0.11, 7.644, 7.707], [5.345, 5.358, 8.635], [8.667, 3.507, 15.997], [3.329, 9.028, 8.034], [9.567, 7.525, 5.327], [6.842, 2.643, 7.103], [5.092, 4.156, 13.928], [1.133, 1.053, 15.394], [5.867, 9.503, 14.54], [4.65, 4.376, 12.417], [5.729, 5.217, 11.512], [4.54, 7.297, 13.94], [8.143, 3.608, 11.008], [1.788, 5.138, 11.929], [0.303, 9.098, 12.447], [0.191, 1.271, 12.521], [10.394, 3.66, 24.693], [3.291, 9.394, 19.271], [10.283, 5.41, 20.929], [10.392, 10.351, 23.167], [5.143, 9.232, 22.88], [6.87, 5.38, 21.067], [5.138, 6.765, 20.615], [5.142, 6.51, 22.681], [5.143, 3.981, 22.871], [6.891, 3.661, 24.69], [5.288, 2.91, 18.95], [8.642, 9.236, 22.874], [5.191, 1.491, 20.497], [6.892, 5.099, 23.161], [10.395, 6.467, 24.632], [10.39, 1.217, 24.644], [10.427, 10.046, 17.281], [1.642, 9.231, 22.876], [6.972, 2.67, 20.829], [5.272, 5.422, 19.076], [1.642, 7.758, 24.264], [3.496, 0.133, 20.999], [3.619, 4.245, 19.277], [8.644, 3.986, 22.878], [1.688, 0.233, 19.151], [1.602, 8.18, 18.905], [8.596, 0.318, 19.008], [6.984, 9.39, 19.307], [5.15, 1.26, 22.683], [8.643, 6.513, 22.678], [3.39, 8.907, 24.695], [6.868, 0.142, 20.968], [10.43, 7.924, 20.786], [10.34, 0.166, 20.997], [6.93, 4.137, 19.431], [1.643, 2.512, 24.269], [8.665, 6.838, 20.569], [5.142, 7.76, 24.267], [1.861, 3.576, 15.457], [1.735, 5.134, 19.368], [10.395, 5.097, 23.161], [3.393, 6.464, 24.636], [1.647, 6.508, 22.678], [10.391, 8.908, 24.691], [3.392, 10.345, 23.166], [10.405, 9.411, 19.256], [6.892, 6.467, 24.635], [6.893, 8.909, 24.693], [8.644, 1.265, 22.683], [1.622, 1.491, 20.653], [1.644, 3.978, 22.874], [8.622, 2.966, 18.803], [3.394, 3.658, 24.691], [3.394, 5.097, 23.161], [8.642, 7.763, 24.263], [5.144, 2.513, 24.265], [3.395, 1.216, 24.636], [8.734, 1.623, 20.529], [1.639, 1.258, 22.686], [3.38, 7.892, 20.718], [3.727, 1.771, 15.609], [6.893, 10.351, 23.168], [10.287, 4.449, 18.977], [7.709, 6.118, 15.697], [9.188, 10.204, 14.151], [8.643, 2.513, 24.27], [6.853, 7.939, 20.735], [0.056, 2.703, 20.377], [6.897, 1.218, 24.643], [0.871, 3.121, 17.627], [3.273, 2.627, 20.439], [1.618, 6.765, 20.551], [7.331, 0.814, 16.42], [0.06, 5.731, 17.431], [8.681, 8.281, 19.019], [4.919, 6.919, 16.76], [1.874, 3.655, 16.858], [7.945, 8.267, 15.017], [10.167, 7.864, 15.774], [5.204, 0.157, 18.928], [2.456, 2.173, 13.311], [8.425, 5.649, 11.84], [3.385, 9.583, 17.203], [5.202, 0.342, 16.332], [0.989, 6.509, 12.264], [5.077, 8.063, 18.885], [3.922, 5.636, 15.241], [3.552, 5.37, 21.044], [1.572, 9.308, 15.847], [5.462, 7.838, 17.541], [6.459, 8.756, 17.207], [3.044, 4.236, 17.304], [9.349, 1.572, 16.731], [8.465, 5.488, 19.071], [8.031, 4.51, 13.612]]}, "structure_after_r2SCAN": {"cell_angstrom": [10.5, 10.5, 30.0], "elements": "O O O O O O Si Si O Si Si O Si Si O O O Si O O O O O Si O Si O O O O O O Si O O Si Si Si O Si O O O O Si O O O Si O O Si Si Si O Si O O O Si O Si O O O Si O O O Si O O O Hf O Hf O O Hf O O O O O Hf Hf O O O O O O Hf O Hf O O O O Hf O O O O O O Hf Hf Hf Hf O O Hf O O O Hf Hf O O O Hf O O O Hf Hf Hf O Hf O O O Hf Hf O O Hf O O O O O Hf O O O O B Th O O O Th O Th O O Th O Th B O O Th O O", "tags": "01001011010111000000111110000110010111011001010100001110001000111111111121122112221212221211211211112221111212112222212221212222212112111211211111111111111111111111111", "positions_angstrom": [[6.141, 8.973, 7.601], [0.785, 7.708, 10.153], [9.391, 1.949, 9.361], [10.166, 5.298, 6.555], [2.831, 8.615, 11.5], [6.963, 2.756, 8.713], [8.33, 3.192, 9.498], [9.998, 10.511, 12.664], [1.742, 6.793, 5.783], [4.286, 8.686, 10.783], [8.683, 5.002, 7.161], [8.916, 0.195, 11.456], [2.842, 2.116, 14.839], [5.15, 8.907, 13.562], [5.403, 3.307, 6.755], [3.148, 7.397, 7.959], [1.824, 9.548, 8.284], [3.17, 6.574, 6.555], [3.683, 3.306, 8.733], [4.172, 9.455, 9.35], [7.339, 6.689, 9.95], [1.076, 3.97, 12.432], [10.729, 5.459, 14.72], [3.166, 3.4, 10.232], [4.691, 7.199, 10.359], [0.199, 6.823, 6.305], [8.494, 9.266, 6.877], [4.538, 7.1, 5.826], [6.724, 8.22, 5.306], [2.083, 2.274, 10.687], [3.486, 5.249, 12.792], [7.877, 6.436, 6.939], [0.592, 8.653, 8.871], [2.468, 4.882, 10.475], [10.077, 9.801, 9.354], [9.029, 0.404, 9.847], [1.335, 8.09, 11.623], [9.178, 4.895, 14.929], [7.638, 0.006, 9.115], [0.924, 6.44, 15.793], [3.823, 9.502, 14.302], [3.407, 5.007, 6.806], [8.854, 4.558, 8.734], [2.518, 6.792, 15.496], [5.357, 8.448, 6.244], [8.504, 7.492, 12.953], [4.016, 9.436, 6.586], [5.222, 9.295, 11.957], [8.147, 7.855, 6.095], [7.968, 3.675, 6.475], [6.979, 1.038, 6.768], [7.304, 10.127, 7.588], [1.531, 2.398, 12.219], [5.846, 6.154, 9.982], [4.396, 3.273, 11.292], [4.506, 4.257, 7.722], [0.11, 7.644, 7.707], [5.345, 5.358, 8.635], [9.305, 3.523, 15.791], [3.329, 9.028, 8.034], [9.567, 7.525, 5.327], [6.842, 2.643, 7.103], [5.472, 4.171, 13.79], [1.696, 1.105, 15.39], [6.424, 9.57, 14.377], [4.902, 4.409, 12.327], [5.928, 5.28, 11.411], [5.218, 7.303, 13.772], [8.161, 3.624, 11.0], [2.043, 5.216, 12.019], [0.475, 9.205, 12.38], [0.373, 1.376, 12.558], [11.184, 4.0, 24.578], [4.068, 9.668, 19.189], [11.087, 5.711, 20.821], [11.182, 10.691, 23.052], [5.933, 9.573, 22.765], [7.653, 5.709, 20.954], [5.901, 7.06, 20.487], [5.932, 6.851, 22.566], [5.933, 4.321, 22.756], [7.681, 4.002, 24.575], [6.07, 3.174, 18.853], [9.432, 9.576, 22.759], [5.966, 1.766, 20.366], [7.683, 5.44, 23.046], [11.185, 6.807, 24.517], [11.18, 1.558, 24.529], [11.089, 10.122, 17.217], [2.432, 9.571, 22.76], [7.742, 2.982, 20.749], [6.049, 5.684, 18.974], [2.432, 8.099, 24.149], [4.263, 0.451, 20.894], [4.388, 4.518, 19.158], [9.434, 4.326, 22.763], [2.438, 0.489, 19.042], [2.374, 8.429, 18.783], [9.428, 0.573, 18.95], [7.781, 9.698, 19.122], [5.94, 1.6, 22.568], [9.433, 6.853, 22.563], [4.18, 9.247, 24.579], [7.657, 0.453, 20.826], [11.204, 8.206, 20.694], [11.136, 0.47, 20.92], [7.708, 4.41, 19.331], [2.433, 2.852, 24.154], [9.421, 7.122, 20.444], [5.932, 8.1, 24.152], [2.491, 3.632, 15.418], [2.516, 5.432, 19.214], [11.185, 5.438, 23.046], [4.183, 6.804, 24.521], [2.437, 6.848, 22.563], [11.181, 9.248, 24.576], [4.183, 10.685, 23.051], [11.178, 9.669, 19.207], [7.682, 6.808, 24.52], [7.683, 9.249, 24.578], [9.434, 1.606, 22.568], [2.391, 1.78, 20.525], [2.435, 4.319, 22.759], [9.378, 3.217, 18.711], [4.184, 3.998, 24.576], [4.184, 5.437, 23.046], [9.432, 8.103, 24.148], [5.934, 2.854, 24.15], [4.185, 1.556, 24.52], [9.501, 1.922, 20.433], [2.429, 1.599, 22.571], [4.14, 8.205, 20.659], [4.308, 1.79, 15.396], [7.683, 10.691, 23.053], [11.062, 4.676, 18.89], [8.344, 6.109, 15.632], [9.453, 10.313, 14.159], [9.433, 2.853, 24.155], [7.596, 8.263, 20.556], [0.818, 2.994, 20.321], [7.687, 1.558, 24.528], [1.628, 3.249, 17.643], [4.037, 2.923, 20.316], [2.399, 7.044, 20.427], [7.958, 0.909, 16.622], [0.765, 5.826, 17.261], [9.453, 8.54, 18.915], [5.541, 7.121, 16.628], [2.589, 3.738, 16.809], [8.494, 8.256, 14.927], [10.784, 7.94, 15.596], [5.941, 0.388, 18.831], [2.774, 2.167, 13.231], [8.566, 5.738, 11.627], [4.138, 9.809, 17.126], [5.88, 0.458, 16.159], [1.251, 6.598, 12.301], [5.725, 8.269, 18.751], [4.537, 5.734, 15.156], [4.311, 5.675, 20.923], [2.242, 9.345, 15.9], [6.118, 8.005, 17.428], [7.168, 8.861, 17.092], [3.781, 4.324, 17.202], [10.008, 1.661, 16.659], [9.254, 5.745, 18.989], [8.58, 4.623, 13.47]]}, "run_times": ["melt and quench of 2 cells with the learned potential PET-MAD, 64 runs (167 atoms): 2,367 to 5,486 s each on 4 vCPUs (AMD EPYC, Intel Xeon).", "r²SCAN relaxation, 128 runs (167 atoms): 151 to 1,305 s each on 16 vCPUs (AMD EPYC, Intel Xeon).", "HSE06 single point, 4 runs (167 atoms): 779 to 1,494 s each on 16 vCPUs (AMD EPYC, Intel Xeon)."]}